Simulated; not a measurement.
{"formula": "Y2RuSi", "space_group": "P2_1/m", "property": "relaxed structure and formation energy", "method": {"name": "r²SCAN", "program": "dft", "known_error": "On alloys and other crystals with few anions or none in our tests, it missed measured formation enthalpies by 0.05 eV per atom and volumes by 1.5% on average. Its competing phases and elements may have used any of our builds. Put on one zero, their energies agreed within 0.13 meV per atom in nine of ten, but about one magnetic run in fifty ended in another state."}, "notes": ["A learned potential took the relaxation's first steps, and DFT finished it. No distortion of lower symmetry was looked for, except any that an order of spins or orbitals brings, so the crystal may be unstable against one.", "The hull is built from a list of measured and predicted phases of these elements, in the same method. Most of those were relaxed by a learned potential and then loosely by DFT, which in a few left the potential's cell as it was.", "In our tests the cohesive energies of 22 transition metals missed by 0.4 eV per atom on average, and a compound carries its elements' errors in proportion.", "The states at the Fermi level are averaged over about 0.1 eV.", "A label such as Y1 counts that element's sites, in the structure's order.", "The formation energy is relative to hcp Y (ferromagnetic in r²SCAN, unlike the real metal; the moments lower that metal by about 40 meV per Y atom), hcp Ru and diamond Si.", "Our list of phases has no other structure of this formula, so none was compared."], "structure": {"cell": {"a": 5.901, "b": 3.753, "c": 8.343, "beta": 108}, "sites": [["Y", "2e", 0.2041, 0.25, 0.42], ["Y", "2e", 0.7217, 0.25, 0.9397], ["Ru", "2e", 0.1314, 0.25, 0.7805], ["Si", "2e", 0.6469, 0.25, 0.2819]], "relaxed_in": "r²SCAN", "before_relaxation": {"source": "a calculated one from the Alexandria database", "space_group": "P2_1/m", "cell": {"a": 5.872, "b": 3.789, "c": 8.319, "beta": 107.41}, "sites": [["Y", "2e", 0.2077, 0.25, 0.4226], ["Y", "2e", 0.72, 0.25, 0.9373], ["Ru", "2e", 0.1296, 0.25, 0.7808], ["Si", "2e", 0.6475, 0.25, 0.2811]]}}, "values": {"formation_energy_eV_per_atom": -0.639, "energy_above_hull_meV_per_atom": 72, "cohesive_energy_eV_per_atom": 5.44, "band_gap_eV": 0.0, "states_at_fermi_level_per_eV_per_atom": 0.58, "unenhanced_sommerfeld_coefficient_mJ_per_K2_per_mol_of_atoms": 1.37, "density_g_per_cm3": 5.8, "volume_Å3_per_atom": 21.96, "magnetic_order": "none", "dimensions_of_bonding": 3, "is_polar": false, "nearest_neighbours_Å": {"Ru–Si": 2.43, "Y–Ru": 2.86}, "neighbours": {"Y1": "3 Ru (2 at 2.86 and 1 at 3.17 Å), 4 Si (2 at 3.02, 1 at 3.13 and 1 at 3.17 Å) and 8 Y at 3.62 to 3.82 Å", "Y2": "4 Ru (2 at 2.91, 1 at 3.10 and 1 at 3.32 Å), 3 Si (1 at 3.02 and 2 at 3.03 Å) and 8 Y at 3.61 to 3.75 Å", "Ru": "2 Si at 2.43 Å (101° apart) and 7 Y at 2.86 to 3.32 Å", "Si": "2 Ru at 2.43 Å (101° apart) and 7 Y at 3.02 to 3.17 Å"}, "shortest_distances_of_other_pairs_Å": {"Ru–Ru": 3.75, "Si–Si": 3.75}, "lowest_mixture_of_other_formulas": [{"formula": "Y3Ru2Si3", "space_group": "Cmcm", "share_of_atoms": 0.619, "formation_energy_eV_per_atom": -0.914, "structure_is_from": "our own calculations"}, {"formula": "Y5Ru2", "space_group": "C2/c", "share_of_atoms": 0.333, "formation_energy_eV_per_atom": -0.323, "structure_is_from": "the Materials Project"}, {"formula": "Y5Si3", "space_group": "P6_3/mcm", "share_of_atoms": 0.048, "formation_energy_eV_per_atom": -0.784, "structure_is_from": "the Materials Project"}], "energy_above_that_mixture_meV_per_atom": 72}, "notes_on_the_results": {"notes": ["No lower state came from starting with parallel or opposed spins."]}, "run_times": {"relaxation_and_ground_state": ["The learned potential PET-MAD, first guess at the structure, which DFT may not use (8 atoms): 11 s on 4 vCPUs (AMD EPYC).", "r²SCAN single point, 7 runs (8 atoms): from 7 s (192 k-points, light settings) to 24 s (192 k-points, spin-polarised, light settings) on 4 vCPUs, summing to 1.9 min.", "r²SCAN single point, 5 runs: from 12 s (8 atoms, 490 k-points) to 26 s (16 atoms, 96 k-points, spin-polarised, light settings) on 16 vCPUs (Intel Xeon), summing to 1.7 min.", "r²SCAN relaxation (8 atoms, 240 k-points, 6 steps): 16 s on 16 vCPUs (Intel Xeon).", "r²SCAN single point with band energies (8 atoms, 270 k-points, bands at 326 k-points): 16 s on 16 vCPUs (Intel Xeon).", "Together these used 44 vCPU-minutes."]}}